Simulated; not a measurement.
{"series": "S adatoms on faces of Nb", "what_changes": "the face", "about": "These values are gathered from the members' own records, and the series may have further members that aren't given here. A pair of members is compared in the methods that have both. The methods disagree on it if two put it in opposite orders, each by more than any stated margin, and it's otherwise too close to tell if one is within that margin. Signs are counted likewise. A percentage is null where the mean size is within the margin. Agreement between methods doesn't show that they're right.", "quantities": [{"quantity": "barrier for hopping, in the easiest direction, in eV", "methods_and_checks": ["Plane-wave PAW in the DFT code. Sites and paths were searched on a learned potential that was corrected to each member's first method, and were converged in every semilocal one, while any hybrid's values are single points. A barrier for hopping is the highest saddle on the lowest route that was found from the adatom's lowest site to a copy of it, less that site's energy. On flat faces, mostly of metals, r²SCAN+rVV10's barriers have a median error of 26% against 87 measurements, which misses our mark of 20%."], "members": [{"member": "Nb(100)", "r²SCAN+rVV10": 1.485, "PBEsol": 1.517, "RPBE": 1.19}, {"member": "Nb(110)", "r²SCAN+rVV10": 0.622, "PBEsol": 0.659, "RPBE": 0.567}], "agreement": {"margin": 0.02, "all methods": {"on_each_member's_sign": {"agree": 2, "disagree": 0}, "on_each_pair's_order": {"agree": 1, "disagree": 0}}, "PBEsol against r²SCAN+rVV10": {"on_each_member's_sign": {"agree": 2, "disagree": 0}, "on_each_pair's_order": {"agree": 1, "disagree": 0}, "mean_difference": 0.0345, "mean_absolute_difference_as_percent_of_the_mean_size": 3.3, "mean_absolute_difference_in_changes_between_members_as_percent_of_their_mean_size": 0.6}, "RPBE against r²SCAN+rVV10": {"on_each_member's_sign": {"agree": 2, "disagree": 0}, "on_each_pair's_order": {"agree": 1, "disagree": 0}, "mean_difference": -0.175, "mean_absolute_difference_as_percent_of_the_mean_size": 16.6, "mean_absolute_difference_in_changes_between_members_as_percent_of_their_mean_size": 27.8}}}, {"quantity": "adsorption energy, in eV", "methods_and_checks": ["Plane-wave PAW in the DFT code. Sites and paths were searched on a learned potential that was corrected to each member's first method, and were converged in every semilocal one, while any hybrid's values are single points. An adsorption energy is from the clean slab and the free atom, and is negative where the atom binds. Against 26 measured adsorption energies of metal atoms, nearly all on metals, r²SCAN+rVV10's median error is 26% (0.53 eV; always guessing the measured median gives 15%), and it binds too strongly in 21. That misses our mark of 10%."], "members": [{"member": "Nb(100)", "r²SCAN+rVV10": -7.576, "PBEsol": -7.705, "RPBE": -6.676}, {"member": "Nb(110)", "r²SCAN+rVV10": -6.798, "PBEsol": -6.867, "RPBE": -6.04}], "agreement": {"margin": 0.02, "all methods": {"on_each_member's_sign": {"agree": 2, "disagree": 0}, "on_each_pair's_order": {"agree": 1, "disagree": 0}}, "PBEsol against r²SCAN+rVV10": {"on_each_member's_sign": {"agree": 2, "disagree": 0}, "on_each_pair's_order": {"agree": 1, "disagree": 0}, "mean_difference": -0.099, "mean_absolute_difference_as_percent_of_the_mean_size": 1.4, "mean_absolute_difference_in_changes_between_members_as_percent_of_their_mean_size": 7.7}, "RPBE against r²SCAN+rVV10": {"on_each_member's_sign": {"agree": 2, "disagree": 0}, "on_each_pair's_order": {"agree": 1, "disagree": 0}, "mean_difference": 0.829, "mean_absolute_difference_as_percent_of_the_mean_size": 11.5, "mean_absolute_difference_in_changes_between_members_as_percent_of_their_mean_size": 18.3}}}]}